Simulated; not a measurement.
{"formula": "GaAl3P4", "space_group": "P-43m", "property": "a dopant's or impurity's charge states, levels and formation energy", "of": {"defect": "Ge on P's site"}, "series": ["Guests on P's site in GaAl3P4 (P-43m)", "Ge on P's site in different crystals"], "results": {"r²SCAN": {"method": {"name": "r²SCAN supercell at one k-point, searched from several starting structures in PBEsol, corrected for its size, and set against HSE06's band edges, with the energies of the states that are stable or nearly so from a larger supercell of 96 atoms", "program": "VASP 6.6.1 for the supercells and the alignment of the band edges, and our DFT code for the host's permittivities, gap in HSE06 and competing phases, with our own scripts for the search, the relaxations and the size correction", "known_error": "As it's run here, 23 levels of single acceptors were 0.20 eV from measured ones on average, or 48% of their mean depth, and mostly too deep. It gave no value for 1 more, which may be the harder ones. The tests of the method as it's run here weren't blind: the calculation, and our rules for which values count, were refined after results on those cases had been seen, though nothing was fitted to them. With earlier builds and no larger supercell, a blind test missed our pass mark on 15 acceptors, whose depths were 0.20 eV from measured ones on average (75% of the mean depth), and mostly too large. Localised holes have come out as much as 0.8 eV too deep, which for Zn in Ga₂O₃ was 108% of the measured depth. Formation energies were checked only for 8 interstitial 3d metals in Si, and were 0.43 eV (16%) from measured ones on average, and mostly too low.", "formation_energies": "They are VASP's, all lowered by 0.02 eV, which is our DFT code's difference from it on single points at a charge of −1, each with its own elements. That is because VASP's PAW files here are lighter."}, "values": {"host_band_gap_in_HSE06_eV": 2.31, "stable_charges": [1, 0, -1], "transition_levels": [{"charges": "+1/0", "above_valence_band_eV": null, "below_conduction_band_eV": null}, {"charges": "0/-1", "rests_on": "the carrier's orbital in the distorted cell without it, which avoids self-interaction", "above_valence_band_eV": 0.82, "kind": "hole localised at the defect"}], "formation_energy_with_fermi_level_at_valence_band_top_eV": {"+1": 1.22, "0": 1.51, "-1": 2.33}, "formation_energy_with_fermi_level_in_mid_gap_eV": 1.18, "growth_for_these_energies": {"favours_the_defect": "most", "chemical_potentials_from_elements_at_0_K_eV": {"Ge": 0.0, "P": -1.05}, "in_equilibrium_with": ["elemental Ga", "elemental Ge", "solid GaP from the Materials Project"]}, "unpaired_electrons": {"+1": 2, "0": 1, "-1": 0}}, "bader_charges": {"method": "Bader's partition of r²SCAN's density in our DFT code, on VASP's structures and spins, in units of e. They are usually much smaller than formal charges.", "by_the_cell's_charge": {"+1": {"guest": -1.28, "atom_that_it_replaces": -1.89, "nearest_neighbours": [{"element": "Ga", "count": 1, "mean_charge": 0.79, "in_the_perfect_crystal": 0.93}, {"element": "Al", "count": 3, "mean_charge": 2.12, "in_the_perfect_crystal": 2.21}]}, "−1": {"guest": -1.9, "atom_that_it_replaces": -1.89, "nearest_neighbours": [{"element": "Ga", "count": 1, "mean_charge": 0.73, "in_the_perfect_crystal": 0.93}, {"element": "Al", "count": 3, "mean_charge": 2.13, "in_the_perfect_crystal": 2.21}]}}}, "second_code": {"method": "Our DFT code repeated the stable states in r²SCAN as single points on VASP's structures and spins, with its own PAW files and its own energies of the elements. It then searched each for a lower electronic state, with the spin free and the atoms held. The structures, the band edges, any change in a larger supercell and any hydrogen-like estimate are taken from the first calculation, so those aren't checked. For a localised carrier only the closed shell at its structure was repeated, since its energy is taken from that.", "levels_above_valence_band": {"(0/−1)": {"VASP_eV": 0.82, "dft_eV": 0.81, "difference_as_percent_of_the_gap": -0.9}}, "formation_energy_from_the_elements_in_mid_gap": {"VASP_eV": 2.25, "dft_eV": 2.23, "difference_as_percent": -0.9}, "search_by_charge": {"+1": "It found no state more than 0.05 eV lower.", "−1": "It found no state more than 0.05 eV lower."}}}, "HSE06": {"method": {"name": "HSE06 supercell at one k-point, with the atoms relaxed from where r²SCAN left them after a search in PBEsol, and corrected for its size, with r²SCAN's changes of energy in a larger supercell of 96 atoms", "program": "Our DFT code, after the semilocal runs in VASP 6.6.1, with our own scripts for the search, the relaxations and the size correction", "known_error": "As it's run here, 22 levels of single acceptors were 0.12 eV from measured ones on average, or 29% of their mean depth. It gave no value for 2 more, which may be the harder ones. The tests of the method as it's run here weren't blind: the calculation, and our rules for which values count, were refined after results on those cases had been seen, though nothing was fitted to them. It usually binds a localised hole less deeply than the study in r²SCAN does."}, "values": {"host_band_gap_eV": 2.31, "stable_charges": [1, 0, -1], "transition_levels": [{"charges": "+1/0", "above_valence_band_eV": 0.24, "below_conduction_band_eV": 2.07}, {"charges": "0/-1", "above_valence_band_eV": 0.73, "below_conduction_band_eV": 1.58}], "capture_of_a_carrier": {"charge_before": 0, "captures": "electron", "zero_phonon_line_eV": 1.58, "relaxation_energy_eV": 0.35, "mean_phonon_energy_meV": 40, "huang_rhys_factor": 8.9, "classical_barrier_to_nonradiative_capture_eV": 1.06, "emission_peak_if_radiative_eV": 1.22, "emission_width_at_300_K_eV": 0.35}}}, "DD-RSH-CAM": {"method": {"name": "DD-RSH-CAM supercell at one k-point, with the atoms relaxed from where r²SCAN left them after a search in PBEsol, and corrected for its size, with r²SCAN's changes of energy in a larger supercell of 96 atoms", "program": "Our DFT code, after the semilocal runs in VASP 6.6.1, with our own scripts for the search, the relaxations and the size correction", "known_error": "As it's run here, 20 levels of single acceptors were 0.53 eV from measured ones on average, or 122% of their mean depth, and mostly too deep. We count that as a miss. It gave no value for 4 more, which may be the harder ones. The tests of the method as it's run here weren't blind: the calculation, and our rules for which values count, were refined after results on those cases had been seen, though nothing was fitted to them. Localised holes have come out over 1 eV too deep, which for Li in MgO is over 150% of the measured depth."}, "values": {"host_band_gap_eV": 2.46, "stable_charges": [1, 0, -1], "transition_levels": [{"charges": "+1/0", "above_valence_band_eV": 0.37, "below_conduction_band_eV": 2.09}, {"charges": "0/-1", "above_valence_band_eV": 0.84, "below_conduction_band_eV": 1.62}], "capture_of_a_carrier": {"charge_before": 0, "captures": "electron", "zero_phonon_line_eV": 1.62, "relaxation_energy_eV": 0.35, "mean_phonon_energy_meV": 40, "huang_rhys_factor": 8.7, "classical_barrier_to_nonradiative_capture_eV": 1.17, "emission_peak_if_radiative_eV": 1.27, "emission_width_at_300_K_eV": 0.34}}}}, "formation_energy_from_the_elements_in_mid_gap": {"about": "The guest comes from its element at 0 K, and any atom that it replaces returns to its own, so no compound limits their chemical potentials. The Fermi level is in the middle of HSE06's gap, and each method has its own lowest charge there. The elements have r²SCAN's structures and magnetic orders in each method, but for weak moments and moves worth under 0.05 eV, and any change that r²SCAN found in a larger supercell is added in each. Unless it's noted otherwise, the r²SCAN and rev-vdW-DF2 values are VASP's, shifted by our DFT code's difference from it on single points in r²SCAN. The HSE06 value comes from the same code and supercells as its levels, with no dispersion forces. The rev-vdW-DF2 value comes from single points in VASP on r²SCAN's structures and spins, at each charge within 0.5 eV of the lowest in r²SCAN. HSE06's and rev-vdW-DF2's formation energies haven't been checked against measurements.", "r²SCAN": {"program": "VASP, shifted towards our DFT code", "charge": -1, "energy_eV": 2.23}, "HSE06": {"program": "our DFT code", "charge": -1, "energy_eV": 2.24, "by_charge_with_fermi_level_at_valence_band_top_eV": {"+1": 2.43, "0": 2.66, "−1": 3.39}}, "rev-vdW-DF2": {"program": "VASP, shifted towards our DFT code", "charge": -1, "energy_eV": 2.04}, "agreement": {"on_the_sign": "they agree", "spread_eV": 0.2, "spread_as_percent_of_the_mean_size": 9}}, "explaining_quantities": {"about": "These are for the first supercell, and the charges that came out stable, except those whose energy is only an estimate. Each functional relaxes from the last one's structure, and stops once it's predicted to gain under 8 meV more (16 in r²SCAN, after its first step), so distances may be a few hundredths of an Å off its own minimum, or still the last one's. One k-point can split bonds that should be equal, by as much as 6% for a soft centre in a narrow gap, and so a splitting of that size doesn't show a real distortion. A guest's move off its site may be false too. Orbitals are Kohn–Sham ones at the supercell's one k-point, which misses the band edges, and count from that functional's own valence-band top with no correction for the cell's charge, so they aren't transition levels. The nearest atoms needn't all be bonded.", "host_band_edges_on_r²SCAN's_structure_with_the_mean_potentials_aligned": {"r²SCAN": {"valence_band_top_eV": 0.0, "conduction_band_bottom_eV": 1.94}, "HSE06": {"valence_band_top_eV": -0.29, "conduction_band_bottom_eV": 2.02}}, "host_static_permittivity_in_r²SCAN_principal_values": [10.0, 10.0, 10.0], "r²SCAN": {"moments_and_shares": "within VASP's atomic spheres", "nearest_atoms_of_the_replaced_atom_Å": {"Al": [2.37, 2.37, 2.37], "Ga": [2.37]}, "by_charge": {"+1": {"no_atom_moved_in_this_functional": true, "nearest_atoms_Å": {"Al": [2.47, 2.5, 2.57], "Ga": [2.56]}, "guest_off_its_site_Å": 0.06, "largest_move_of_a_host_atom_Å": 0.17, "the_cell's_moment_μB": 2, "moment_on_the_guest_μB": 0.43, "highest_filled_orbital": {"eV": -0.25, "percent_on_the_guest": 31}, "lowest_empty_orbital": {"eV": 0.24, "percent_on_the_guest": 33}}, "0": {"nearest_atoms_Å": {"Ga": [2.39], "Al": [2.42, 2.5, 2.51]}, "guest_off_its_site_Å": 0.09, "largest_move_of_a_host_atom_Å": 0.13, "percent_of_the_trapped_carrier_on_the_guest": 43}, "-1": {"no_atom_moved_in_this_functional": true, "nearest_atoms_Å": {"Ga": [2.38], "Al": [2.4, 2.4, 2.4]}, "guest_off_its_site_Å": 0.02, "largest_move_of_a_host_atom_Å": 0.05, "the_cell's_moment_μB": 0, "highest_filled_orbital": {"eV": 0.15, "percent_on_the_guest": 38}, "lowest_empty_orbital": {"eV": 2.41, "percent_on_the_guest": 2}}}}, "HSE06": {"moments_and_shares": "Hirshfeld's and Voronoi's, in our DFT code", "nearest_atoms_of_the_replaced_atom_Å": {"Al": [2.37, 2.37, 2.37], "Ga": [2.37]}, "by_charge": {"+1": {"nearest_atoms_Å": {"Al": [2.48, 2.52, 2.6], "Ga": [2.61]}, "guest_off_its_site_Å": 0.07, "largest_move_of_a_host_atom_Å": 0.21, "the_cell's_moment_μB": 2, "moment_on_the_guest_μB": 0.74, "highest_filled_orbital": {"eV": -0.21, "percent_on_the_guest": 26}, "lowest_empty_orbital": {"eV": 0.73, "percent_on_the_guest": 31}}, "0": {"nearest_atoms_Å": {"Ga": [2.41], "Al": [2.42, 2.48, 2.56]}, "guest_off_its_site_Å": 0.1, "largest_move_of_a_host_atom_Å": 0.13, "the_cell's_moment_μB": 1, "moment_on_the_guest_μB": 0.38, "highest_filled_orbital": {"eV": -0.06, "percent_on_the_guest": 24}, "lowest_empty_orbital": {"eV": 0.91, "percent_on_the_guest": 33}}, "-1": {"no_atom_moved_in_this_functional": true, "nearest_atoms_Å": {"Ga": [2.38], "Al": [2.4, 2.4, 2.4]}, "guest_off_its_site_Å": 0.02, "largest_move_of_a_host_atom_Å": 0.05, "the_cell's_moment_μB": 0, "highest_filled_orbital": {"eV": 0.13, "percent_on_the_guest": 28}, "lowest_empty_orbital": {"eV": 2.81, "percent_on_the_guest": 1}}}}, "DD-RSH-CAM": {"moments_and_shares": "Hirshfeld's and Voronoi's, in our DFT code", "nearest_atoms_of_the_replaced_atom_Å": {"Al": [2.37, 2.37, 2.37], "Ga": [2.38]}, "by_charge": {"+1": {"nearest_atoms_Å": {"Al": [2.48, 2.52, 2.6], "Ga": [2.62]}, "guest_off_its_site_Å": 0.07, "largest_move_of_a_host_atom_Å": 0.21, "the_cell's_moment_μB": 2, "moment_on_the_guest_μB": 0.74, "highest_filled_orbital": {"eV": -0.18, "percent_on_the_guest": 27}, "lowest_empty_orbital": {"eV": 0.95, "percent_on_the_guest": 31}}, "0": {"nearest_atoms_Å": {"Ga": [2.41], "Al": [2.43, 2.52, 2.53]}, "guest_off_its_site_Å": 0.09, "largest_move_of_a_host_atom_Å": 0.15, "the_cell's_moment_μB": 1, "moment_on_the_guest_μB": 0.37, "highest_filled_orbital": {"eV": -0.03, "percent_on_the_guest": 24}, "lowest_empty_orbital": {"eV": 1.08, "percent_on_the_guest": 32}}, "-1": {"no_atom_moved_in_this_functional": true, "nearest_atoms_Å": {"Ga": [2.39], "Al": [2.4, 2.4, 2.4]}, "guest_off_its_site_Å": 0.02, "largest_move_of_a_host_atom_Å": 0.05, "the_cell's_moment_μB": 0, "highest_filled_orbital": {"eV": 0.13, "percent_on_the_guest": 28}, "lowest_empty_orbital": {"eV": 2.98, "percent_on_the_guest": 1}}}}}, "structure": {"host": {"relaxed_in": "r²SCAN", "relaxed_by": "our DFT code", "cell": {"a": 5.473}, "sites": [["Ga", "1a", 0, 0, 0], ["Al", "3c", 0, 0.5, 0.5], ["P", "4e", 0.2502, 0.2502, 0.2502]], "starting_structure": "an ordered model of a disordered alloy, made by putting other elements into a structure from the Materials Project or the Crystallography Open Database and relaxing it with the learned potential PET-OMat"}, "defect_in_r²SCAN": {"supercell_vectors_Å": [[-5.473, -5.473, 5.473], [-5.473, 5.473, 5.473], [-5.473, 0.0, -10.945]], "the_16_nearest_atoms_from_the_guest_by_charge_Å": {"+1": [["Al", -1.49, 1.34, 1.43], ["Al", 1.54, 1.33, -1.46], ["Ga", -1.48, -1.5, -1.45], ["Al", 1.53, -1.5, 1.41], ["P", 0.03, 2.66, 2.71], ["P", 0.01, 2.65, -2.72], ["P", -2.76, 2.71, -0.01], ["P", 0.02, -2.77, 2.71], ["P", 2.79, 2.69, -0.01], ["P", -2.75, -0.03, -2.76], ["P", 0.02, -2.78, -2.74], ["P", 2.79, -0.03, 2.74], ["P", -2.78, -0.07, 2.77], ["P", -2.75, -2.81, 0.02], ["P", 2.82, -0.08, -2.79], ["P", 2.8, -2.82, -0.04]], "0": [["Ga", -1.32, -1.4, -1.42], ["Al", -1.35, 1.42, 1.41], ["Al", 1.58, -1.38, 1.36], ["Al", 1.58, 1.38, -1.4], ["P", 0.1, -2.72, 2.69], ["P", 0.08, 2.69, -2.72], ["P", -2.69, 2.75, -0.01], ["P", -2.69, -0.01, 2.75], ["P", -2.68, -2.77, -0.02], ["P", -2.68, -0.01, -2.78], ["P", 0.1, 2.75, 2.73], ["P", 0.06, -2.77, -2.77], ["P", 2.86, 0.01, 2.74], ["P", 2.86, 2.75, 0.0], ["P", 2.86, -0.02, -2.77], ["P", 2.86, -2.77, -0.03]], "-1": [["Ga", -1.37, -1.37, -1.37], ["Al", -1.4, 1.38, 1.37], ["Al", 1.37, 1.38, -1.41], ["Al", 1.37, -1.41, 1.38], ["P", 2.74, -0.03, 2.74], ["P", 2.74, 2.75, -0.03], ["P", -0.03, 2.75, 2.75], ["P", 2.74, 0.0, -2.76], ["P", -2.77, 0.0, 2.73], ["P", 2.74, -2.78, 0.0], ["P", -2.78, 2.75, 0.0], ["P", -0.01, -2.78, 2.75], ["P", -2.77, -2.77, -0.03], ["P", -2.77, -0.02, -2.77], ["P", -0.01, 2.75, -2.78], ["P", -0.02, -2.77, -2.77]]}}}, "notes": {"on all the methods": ["Charges from +3 to −1 were calculated, in a supercell of 48 atoms whose images lie 9.5 Å apart. There, at one mean-value k-point, away from Γ, VASP relaxed 65 defect structures with PBEsol, and then, with r²SCAN, the best at each charge that the defect held. A relaxation stops, often at its first step in the second functional, once it is predicted to gain under 4 meV more in the first or 8 meV in the second (16 after its first step), and that gain is counted. One that runs out of steps may have up to 50 meV left. The size correction (after Kumagai and Oba) uses a static permittivity of 10.0. Of the structures in PBEsol, 32 began from random distortions, at charges of +2, +1, 0 and −1. Where PBEsol left other forms near the best there, the lowest few were relaxed in r²SCAN too. Last, seven in PBEsol began from the best structure of a nearby charge. That stage found no clearly lower state that is counted.", "Only the nearest neighbours are listed, so longer bonds may be left out.", "Every value leaves out spin–orbit coupling, which in r²SCAN narrows the host's gap by 0.02 eV (1%).", "The host was relaxed with its symmetry kept. On a coarser k-mesh that both codes took, VASP's gap with the supercell's PAW files differs from our DFT code's in HSE06 by +0.003 eV (+0.1%), and in DD-RSH-CAM by +0.009 eV (+0.4%).", "DD-RSH-CAM's share of exact exchange comes from the electronic permittivity in r²SCAN, and wasn't made self-consistent. Fitted to the screening in the random-phase approximation on r²SCAN's bands, its inverse range is 1.24 Å⁻¹.", "The search can still miss a lower structure. In 91 settled defects of a random sample, twelve further random starting structures at each charge that they held lowered the least energy at some Fermi level by over 0.1 eV in 11, in r²SCAN's first supercell. The median of those falls was 0.4 eV (17% of the gap), and the largest 1.9 eV. Counting unstable charges too, 27 of 424 states fell by over 0.1 eV. This record's values include no such further random structures.", "To scale any error here, 0.1 eV is 4.3% of this crystal's gap in HSE06. The tests and other runs of ours that the methods' notes cite mostly used earlier builds of the programs."], "on r²SCAN": ["Aligned by the mean electrostatic potential, HSE06's valence-band top lies 0.29 eV below r²SCAN's, and its conduction-band bottom 0.08 eV above r²SCAN's, whose gap is 1.94 eV with the supercell's settings. Unless it is said below, a deep level stays put while those edges move, so its depth changes by that edge's shift.", "With r²SCAN, VASP also relaxed the states that are stable or nearly so in a larger supercell, of 96 atoms whose images lie 13.4 Å apart, and corrected them likewise. That changed their energies by −0.20 eV at +1, −0.10 eV at 0, −0.11 eV at 0 with the hole trapped and 0.00 eV at −1. One more state was run in that cell, but at a charge of +2, a carrier that was held in the first cell didn't stay localised there by our test, which can be too strict, so its energy is less sure. The results include those changes, while the structures are the first cell's. Any other charge takes the change of the nearest one that was repeated without a trapped carrier. Counting from the valence-band top, the first cell alone gave (+1/0) unsettled at 0.19 eV; (0/−1) at 0.71 eV. A still larger cell might move (0/−1) by up to as much again, either way.", "The level (+1/0) isn't settled, since if the localised hole comes out too deep, it comes out too near the valence band. The crossing (+1/−1) doesn't depend on that, and lies 0.55 eV above the valence-band top. At the level (0/−1) the hole is localised on a single Ge (one with 3 Al and 1 Ga neighbours). Its energy is taken from the orbital that it empties, in the distorted cell with that orbital filled, since r²SCAN would spread it out, and moves with the valence-band top from r²SCAN to HSE06.", "At a charge of −1, it has 1 Ga at 2.38 Å and 3 Al at 2.40 Å, where P had 1 Ga at 2.37 Å and 3 Al at 2.37 Å. At a charge of +1, with two unpaired electrons and 42% of the atoms' spin on one Ge, it has 3 Al at 2.47 to 2.57 Å and 1 Ga at 2.56 Å, where P had 1 Ga at 2.37 Å and 3 Al at 2.37 Å. At a charge of 0 the defect has the localised hole. 43% of its orbital is on one Ge, with 16% in all on two Al and 14% in all on two P nearby. The Ge's bond to Ga, of 2.38 Å, lengthens by 0.01 Å, and its 3 bonds to Al, of 2.40 Å, lengthen by between 0.01 and 0.11 Å.", "At a charge of +3 it or the atoms near it can rearrange, but the best such structure that was found misses being stable by 0.76 eV where it comes nearest: it has 3 Al at 2.50 to 2.77 Å and 1 P at 2.69 Å, where P had 1 Ga at 2.37 Å and 3 Al at 2.37 Å (of which 1 Ga is now 3.93 Å away), and lies 1.1 Å off the site.", "These energies put the crystal 3 meV per atom above its competing phases of other formulas, which is within the functional's error, so it is taken as level with them, which narrows the chemical potentials' range or fixes them.", "The following capture's numbers are only for information, and aren't settled, since the carrier is loosely trapped, and in an earlier test in GaN such a one's emission came out 0.8 eV too low, or 23% of its gap. The atoms then move, by 1.8 amu^½ Å in mass-weighted distance, and give 0.28 eV to phonons, so the emission peaks at 1.20 eV. That relaxation includes its change of −0.03 eV from the first supercell to the larger one in r²SCAN, since that cell changed the two charges' energies unequally. Of the first supercell's 0.31 eV, 0.06 eV is the correction for the cell's size, mostly for the ions' polarisation beyond it. The motion and its forces are only those within the cell. By the forces that set off that motion, the phonons' mean energy is 40 meV, and so the Huang–Rhys factor is 6.9. That makes the band 0.25 eV wide at half its height in the cold, and 0.31 eV at 300 K. The two states' parabolas cross 1.3 eV up, which is the classical barrier to capture without light. Any error in HSE06's gap passes into these energies.", "These numbers aren't settled, and are only for information. Counted from the valence-band top, the runs put the level (+1/0) at 0.28 eV.", "In GaN, two holes that spread as far over their neighbours as this one still came out about 0.2 eV too deep, or 6% of its gap, in the larger supercell. The charge 0 is stable by only 0.27 eV, which is within this method's error, so it may not be stable at all.", "The chemical potentials rest on energies at 0 K in r²SCAN, by our DFT code, of the elements, the host and any competing phases, each relaxed within its symmetry and searched for lower magnetic states in small cells. Those phases were picked from lists of known and predicted crystals by earlier calculations and learned potentials' estimates, so one may have been missed. Unmeasured cells that seem to be only the host with a little of the guest weren't counted."], "on HSE06": ["Our DFT code then relaxed the perfect cell and seven of the defect's structures in HSE06, on the same lattice. The perfect cell's atoms hardly moved. The valence-band top and the gap of 2.31 eV are HSE06's by our DFT code for the crystal's own cell, whose atoms were relaxed likewise, but on a k-mesh and with its symmetry kept. That hardly changed the gap.", "At each structure's end our DFT code searched for a lower electronic state, with the net spin free. The atoms were held in that search, so it can miss a state that is lower only once they have moved. For the states that count it found none more than 0.03 eV lower.", "With r²SCAN, VASP also relaxed the states that are stable or nearly so in a larger supercell, of 96 atoms whose images lie 13.4 Å apart, and corrected them likewise. That changed their energies by −0.20 eV at +1, −0.11 eV at 0 and 0.00 eV at −1. One more state was run in that cell, but at a charge of +2, a carrier that was held in the first cell didn't stay localised there by our test, which can be too strict, so its energy is less sure. HSE06 wasn't run in that cell, and its energies at those charges are given the same changes. A still larger cell might move a level by up to as much again, either way. Any other charge takes the change of the nearest one that was repeated without a trapped carrier. Where its own hole is spread and not trapped, that state takes the change of the one without it.", "As the Fermi level rises through the gap, the defect's charge goes from +1 to 0, then −1. (+1/0) lies 0.24 eV above the valence-band top and 2.07 eV below the conduction-band bottom. (0/−1) lies 0.73 eV above the valence-band top and 1.58 eV below the conduction-band bottom.", "Counting from the valence-band top, the study from r²SCAN's energies, in the same gap, has (+1/0) unsettled at 0.28 eV; (0/−1) at 0.82 eV. That study's energy at a charge of 0 isn't plain r²SCAN's, whose self-interaction tends to spread a carrier. The trapped hole's energy is taken from its orbital, as calculated in the same structure without that carrier.", "At a charge of −1, it has 1 Ga at 2.38 Å and 3 Al at 2.40 Å, where P had 1 Ga at 2.37 Å and 3 Al at 2.37 Å. At a charge of 0, with one unpaired electron and 37% of the atoms' spin on one Ge, it has 1 Ga at 2.41 Å and 3 Al at 2.42 to 2.56 Å, where P had 1 Ga at 2.37 Å and 3 Al at 2.37 Å. At a charge of +1, with two unpaired electrons and 37% of the atoms' spin on one Ge, it has 3 Al at 2.48 to 2.60 Å and 1 Ga at 2.61 Å, where P had 1 Ga at 2.37 Å and 3 Al at 2.37 Å.", "At a charge of +3 it can rearrange, but the best such structure that was found misses being stable by 0.47 eV where it comes nearest: it has 3 Al at 2.47 to 2.91 Å and 2 P at 2.49 to 2.86 Å, where P had 1 Ga at 2.37 Å and 3 Al at 2.37 Å (of which 1 Ga is now 4.08 Å away), and lies 1.2 Å off the site, and one Al atom has moved 0.7 Å away from the defect's site.", "The defect's own relaxation in HSE06 gained 0.08 eV at +3, 0.03 eV at +2, 0.02 eV at +1, 0.01 eV at 0 and 0.00 eV at −1. With self-interaction taken out, the study in r²SCAN traps a hole 0.82 eV from the valence-band top, at a charge of 0. Methods can differ by half an eV or more on such a carrier, even on one structure.", "At a charge of 0 the defect can capture an electron from the conduction-band bottom, which frees 1.58 eV. The atoms then move, by 1.9 amu^½ Å in mass-weighted distance, and give 0.35 eV to phonons, so the emission peaks at 1.22 eV. Of that relaxation, 0.05 eV is the correction for the cell's size, mostly for the ions' polarisation beyond it. The motion and its forces are only those within the cell. By the forces that set off that motion, the phonons' mean energy is 40 meV, and so the Huang–Rhys factor is 8.9. That makes the band 0.28 eV wide at half its height in the cold, and 0.35 eV at 300 K. The two states' parabolas cross 1.1 eV up, which is the classical barrier to capture without light. Any error in HSE06's gap passes into these energies. Stiff modes rule the phonons' mean energy, so the Huang–Rhys factor is a lower bound. This hybrid's light, as it's calculated here, wasn't checked against measurement."], "on DD-RSH-CAM": ["Our DFT code then relaxed the perfect cell and seven of the defect's structures in DD-RSH-CAM, on the same lattice. The perfect cell's atoms moved by up to 0.01 Å, which gained 0.01 eV, and the defect's structures were given the same moves beforehand. The valence-band top and the gap of 2.46 eV are DD-RSH-CAM's by our DFT code for the crystal's own cell, whose atoms were relaxed likewise, but on a k-mesh and with its symmetry kept. That widened the gap by 0.01 eV. DD-RSH-CAM's share of exact exchange falls from 100% at short range to 13% at long range, which is the inverse of the crystal's electronic permittivity, and is half way between at 0.4 Å.", "At each structure's end our DFT code searched for a lower electronic state, with the net spin free. The atoms were held in that search, so it can miss a state that is lower only once they have moved. For the states that count it found none more than 0.03 eV lower.", "With r²SCAN, VASP also relaxed the states that are stable or nearly so in a larger supercell, of 96 atoms whose images lie 13.4 Å apart, and corrected them likewise. That changed their energies by −0.20 eV at +1, −0.11 eV at 0 and 0.00 eV at −1. One more state was run in that cell, but at a charge of +2, a carrier that was held in the first cell didn't stay localised there by our test, which can be too strict, so its energy is less sure. DD-RSH-CAM wasn't run in that cell, and its energies at those charges are given the same changes. A still larger cell might move a level by up to as much again, either way. Any other charge takes the change of the nearest one that was repeated without a trapped carrier. Where its own hole is spread and not trapped, that state takes the change of the one without it.", "As the Fermi level rises through the gap, the defect's charge goes from +1 to 0, then −1. (+1/0) lies 0.37 eV above the valence-band top and 2.09 eV below the conduction-band bottom. (0/−1) lies 0.84 eV above the valence-band top and 1.62 eV below the conduction-band bottom.", "Counting from the valence-band top, the study from r²SCAN's energies, in HSE06's gap of 2.3 eV, has (+1/0) unsettled at 0.28 eV; (0/−1) at 0.82 eV. That study's energy at a charge of 0 isn't plain r²SCAN's, whose self-interaction tends to spread a carrier. The trapped hole's energy is taken from its orbital, as calculated in the same structure without that carrier.", "At a charge of −1, it has 1 Ga at 2.39 Å and 3 Al at 2.40 Å, where P had 3 Al at 2.37 Å and 1 Ga at 2.38 Å. At a charge of 0, with one unpaired electron and 37% of the atoms' spin on one Ge, it has 1 Ga at 2.41 Å and 3 Al at 2.43 to 2.53 Å, where P had 3 Al at 2.37 Å and 1 Ga at 2.38 Å. At a charge of +1, with two unpaired electrons and 37% of the atoms' spin on one Ge, it has 3 Al at 2.48 to 2.60 Å and 1 Ga at 2.62 Å, where P had 3 Al at 2.37 Å and 1 Ga at 2.38 Å.", "At a charge of +3 it can rearrange, but the best such structure that was found misses being stable by 0.30 eV where it comes nearest: it has 3 Al at 2.49 to 2.88 Å and 2 P at 2.55 to 2.89 Å, where P had 3 Al at 2.37 Å and 1 Ga at 2.38 Å (of which 1 Ga is now 4.01 Å away), and lies 1.2 Å off the site, and one Al atom has moved 0.7 Å away from the defect's site.", "The defect's own relaxation in DD-RSH-CAM gained 0.06 eV at +3, 0.03 eV at +2, 0.02 eV at +1, 0.01 eV at 0 and 0.00 eV at −1. With self-interaction taken out, the study in r²SCAN traps a hole 0.82 eV from the valence-band top, at a charge of 0. Methods can differ by half an eV or more on such a carrier, even on one structure.", "At a charge of 0 the defect can capture an electron from the conduction-band bottom, which frees 1.62 eV. The atoms then move, by 2.0 amu^½ Å in mass-weighted distance, and give 0.35 eV to phonons, so the emission peaks at 1.27 eV. Of that relaxation, 0.06 eV is the correction for the cell's size, mostly for the ions' polarisation beyond it. The motion and its forces are only those within the cell. By the forces that set off that motion, the phonons' mean energy is 40 meV, and so the Huang–Rhys factor is 8.7. That makes the band 0.28 eV wide at half its height in the cold, and 0.34 eV at 300 K. The two states' parabolas cross 1.2 eV up, which is the classical barrier to capture without light. Any error in DD-RSH-CAM's gap passes into these energies. Stiff modes rule the phonons' mean energy, so the Huang–Rhys factor is a lower bound. This hybrid's light, as it's calculated here, wasn't checked against measurement."]}, "run_times": ["HSE06 single point, with a search for lower states, in our DFT code, 2 runs (48 atoms): 36 to 61 s each on 8 vCPUs (AMD EPYC, Intel Xeon).", "HSE06 relaxation, with a search for lower states, in our DFT code, 8 runs (48 atoms): 26 to 359 s each on 8 vCPUs (AMD EPYC, Intel Xeon).", "HSE06 band edges of the host in our DFT code (8 atoms): 6 s on 16 vCPUs (AMD EPYC).", "HSE06 relaxation of the host's own cell in our DFT code (8 atoms): 13 s on 8 vCPUs (AMD EPYC).", "HSE06 band edges of the host in our DFT code (8 atoms): 11 s on 8 vCPUs (AMD EPYC).", "DD-RSH-CAM single point, with a search for lower states, in our DFT code, 2 runs (48 atoms): 38 to 70 s each on 8 vCPUs (AMD EPYC, Intel Xeon).", "DD-RSH-CAM relaxation, with a search for lower states, in our DFT code, 8 runs (48 atoms): 40 to 542 s each on 8 vCPUs (AMD EPYC, Intel Xeon).", "DD-RSH-CAM band edges of the host in our DFT code (8 atoms): 5 s on 16 vCPUs (AMD EPYC).", "DD-RSH-CAM relaxation of the host's own cell in our DFT code (8 atoms): 17 s on 8 vCPUs (AMD EPYC).", "DD-RSH-CAM band edges of the host in our DFT code (8 atoms): 25 s on 8 vCPUs (Intel Xeon).", "HSE06 single point of a reference in our DFT code, 2 runs (2 to 4 atoms): 9 to 16 s each on 8 vCPUs (AMD EPYC).", "r²SCAN single point, with a search for lower states, in our DFT code, 4 runs (48 atoms): 21 to 62 s each on 8 vCPUs (AMD EPYC, Intel Xeon).", "r²SCAN single point of a reference in our DFT code, 2 runs (2 to 4 atoms): 3 to 4 s each on 8 vCPUs (AMD EPYC)."]}